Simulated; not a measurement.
{"formula": "TaO2Cl", "space_group": "Cmcm", "property": "band gap", "method": {"name": "HSE06, without phonons or spin–orbit coupling, but for the values that name the coupling", "program": "dft", "known_error": "In our tests on 25 oxides of early transition metals to which it gave 2 to 4 eV, HSE06 missed the measured gap, mostly an edge of absorption, by 0.4 eV on average, and was usually too wide."}, "notes": ["The change that spin–orbit coupling makes to the gap is from HSE06 made self-consistent with it.", "Coordinates of k are in the reciprocal axes of the conventional cell."], "structure": {"cell": {"a": 3.805, "b": 18.129, "c": 3.657}, "sites": [["Ta", "4c", 0, 0.0792, 0.25], ["O", "4c", 0, 0.5908, 0.25], ["O", "4c", 0, 0.9657, 0.25], ["Cl", "4c", 0, 0.8173, 0.25]], "relaxed_in": "r²SCAN+rVV10", "starting_structure": "a calculated one from the Open Quantum Materials Database"}, "values": {"band_gap_eV": 3.6, "gap_type": "direct", "valence_top_at": "zone-boundary point k = (0, 1, 0)", "conduction_bottom_at": "zone-boundary point k = (0, 1, 0)", "least_direct_gap_eV": 3.6, "band_gap_with_spin_orbit_eV": 3.56, "least_direct_gap_with_spin_orbit_eV": 3.56}, "ground_state": {"method": "r²SCAN+rVV10", "program": "dft", "energy_above_hull_meV_per_atom": 9, "band_gap_eV": 2.7, "band_gap_with_spin_orbit_eV": 2.68, "magnetic_order": "none"}, "run_times": {"this_property": ["HSE06 single point with band energies, 2 runs (8 atoms): 4 s (30 k-points, bands at 1 k-point) and 9 s (100 k-points, bands at 5 k-points) on 16 vCPUs (AMD EPYC).", "HSE06+SOC single point with band energies (8 atoms, 30 k-points, bands at 1 k-point): 22 s on 16 vCPUs (AMD EPYC).", "Together these used 9.3 vCPU-minutes."]}}